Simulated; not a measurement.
{"formula": "NaPuAs2O7", "space_group": "P1", "property": "magnetic ground state among collinear orders", "method": {"name": "r²SCAN+U (U = 1 eV on Pu)", "program": "dft", "known_error": "Our tests don't give its error for the magnetic order of a compound of Np or Pu, and it can choose the wrong order, or give one to a crystal that really has none."}, "notes": ["The moments are spins alone, and a site's is that within a sphere whose radius is about 0.4 of its atom's shortest bond.", "A label such as O1 counts that element's sites, in the structure's order.", "The values with spin–orbit coupling rest on a further run, with no atom moved and the spins started along c. All the others leave it out. A small change in an actinide's spin doesn't show that the coupling matters little.", "The moments on plutonium are the spins alone, without the orbital moment, which opposes the spin and is usually as large or larger. The real moments on plutonium, and their order, may be quite different, or they may vanish.", "With spin–orbit coupling a gap in r²SCAN+U is usually too narrow, so it needn't be nearer the real one than the gap without."], "caution": "Some of these results are doubtful; see the notes after them.", "structure": {"cell": {"a": 5.256, "b": 5.625, "c": 5.844, "alpha": 83.06, "beta": 83.19, "gamma": 89.12}, "sites": [["Na", "1a", 0, 0, 0], ["Pu", "1a", 0.0279, 0.5894, 0.5883], ["As", "1a", 0.4621, 0.4822, 0.0199], ["As", "1a", 0.611, 0.1021, 0.434], ["O", "1a", 0.1826, 0.8427, 0.6767], ["O", "1a", 0.2568, 0.3636, 0.8623], ["O", "1a", 0.3073, 0.6083, 0.241], ["O", "1a", 0.6358, 0.2334, 0.1265], ["O", "1a", 0.6872, 0.6622, 0.8654], ["O", "1a", 0.8048, 0.8703, 0.3691], ["O", "1a", 0.8627, 0.3033, 0.5172]], "relaxed_in": "r²SCAN+U (U = 1 eV on Pu)", "starting_structure": "a calculated one from the Alexandria database"}, "values": {"magnetic_order": "antiferromagnetic", "kind_of_order_is_decided_in_this_method": true, "net_moment_μB_per_formula_unit": 0.0, "site_moments_μB": {"Pu": [2.54, -2.54], "O1": [0.21, -0.21], "O7": [0.11, -0.11]}, "with_spin_orbit": {"sizes_of_spin_moments_μB": {"Pu": 2.39, "O": {"from": 0.0, "to": 0.18}}}, "without_it_on_the_same_k_points": {"sizes_of_spin_moments_μB": {"Pu": 2.54, "O": {"from": 0.0, "to": 0.21}}}, "list_of_orders": [{"order": "the ground state's order (spins opposed in all of the Pu–Pu pairs at 5.26 Å, none at 5.62 Å and all at 5.84 Å)", "energy_meV_per_magnetic_atom": -1.3}, {"order": "spins opposed in all of the Pu–Pu pairs at 5.26 Å, none at 5.62 Å and none at 5.84 Å", "energy_meV_per_magnetic_atom": -1.1}, {"order": "parallel spins", "energy_meV_per_magnetic_atom": 0}, {"order": "spins opposed in none of the Pu–Pu pairs at 5.26 Å, all at 5.62 Å and none at 5.84 Å", "energy_meV_per_magnetic_atom": 0.0}]}, "ground_state": {"method": "r²SCAN+U", "program": "dft", "energy_above_hull_meV_per_atom": 126}, "notes_on_the_results": {"notes": ["By their coarse meshes of k-points, the list's energies can be several meV off.", "Spins are opposed in all of the Pu–Pu pairs at 5.26 Å and in none at 5.62 Å. The spins form alternating (101) layers, 4.1 Å apart.", "This is the lowest state found from nine collinear starts. The list's distances and energies, per Pu, are from rougher runs with fewer k-points, on the structure relaxed from parallel spins. With the full k-points, and relaxed only where that promised a gain, this state lies 1.4 meV per Pu below parallel spins. Relaxing this order promised next to no gain, so its structure is the one to which the parallel start relaxed. The list leaves out further states, from +0.3 up.", "The electrons with a U may settle in several states, and this is the lowest that a search found in this cell."]}}